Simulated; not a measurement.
{"formula": "C30H40Br2O2S2", "space_group": "P-1", "property": "orbital make-up of the electronic states", "method": {"name": "r²SCAN+rVV10, with Löwdin's projections of the states", "program": "our DFT code", "known_error": "In our tests on 61 crystals, our DFT code and VASP agreed within 0.05 eV on a centre and 1 point on a share nine times in ten, but another choice of orbitals often changes a share by 10 to 60% of itself, and typically moves a centre by 0.1 eV, or by 0.3 for an early metal's d and 0.7 for a metal's p."}, "notes": ["Our DFT code projects the states on free atoms' orbitals, made orthogonal by Löwdin's method, and our own script averages over energy, so counts and shares are approximate.", "A shell's centre is the mean energy of the middle 80% of its filled states, over all its element's atoms, and its marks are the means around their 10% and 90% points. Its count includes its share of the bonds, so a formally empty shell has one too.", "What a shell has below the lowest energy that is counted, as in the 2s bands of N, O and F, is left out, so its count can be short.", "Energies are from the valence-band top, and states are counted down to −12 eV. A shell may have gaps between its marks, so its centre is a mean and needn't be a level. Weight in a distant band can pull a mark far out, and the centre too.", "The shares of the highest filled and the lowest empty state are means over any states that are degenerate with them. Those within 0.3 eV can differ, since a flatter band nearby can outweigh that state.", "The rest of the states lies in shells that aren't named, such as most elements' outer s, or in no orbital, as between the atoms.", "These states are calculated without spin–orbit coupling, which would split Br 4p.", "The remaining notes are on the crystal's structure and ground state.", "In a crystal of molecules, the gap in r²SCAN+rVV10 was typically 35 to 45% narrower than by G₀W₀ in our tests."], "structure": {"cell": {"a": 4.507, "b": 7.755, "c": 20.233, "alpha": 97.87, "beta": 93.56, "gamma": 91.56}, "sites": [["C", "2i", 0.0044, 0.4166, 0.2015], ["C", "2i", 0.0071, 0.1911, 0.5614], ["C", "2i", 0.0446, 0.4607, 0.9096], ["C", "2i", 0.0429, 0.7301, 0.1136], ["C", "2i", 0.145, 0.6898, 0.7531], ["C", "2i", 0.1746, 0.8673, 0.7587], ["C", "2i", 0.2018, 0.5507, 0.8584], ["C", "2i", 0.1993, 0.8164, 0.0613], ["C", "2i", 0.2705, 0.0095, 0.0837], ["C", "2i", 0.2871, 0.5047, 0.4485], ["C", "2i", 0.3387, 0.6501, 0.4969], ["C", "2i", 0.3438, 0.9221, 0.7081], ["C", "2i", 0.383, 0.1998, 0.3971], ["C", "2i", 0.4401, 0.7917, 0.6628], ["C", "2i", 0.4452, 0.3538, 0.4507], ["H", "2i", 0.0898, 0.5406, 0.2295], ["H", "2i", 0.0595, 0.7993, 0.0144], ["H", "2i", 0.0986, 0.0621, 0.5544], ["H", "2i", 0.075, 0.9557, 0.7964], ["H", "2i", 0.1144, 0.7918, 0.3932], ["H", "2i", 0.0662, 0.0807, 0.0912], ["H", "2i", 0.159, 0.1996, 0.8739], ["H", "2i", 0.1537, 0.4673, 0.0763], ["H", "2i", 0.117, 0.5054, 0.4084], ["H", "2i", 0.1872, 0.2899, 0.5655], ["H", "2i", 0.1907, 0.4693, 0.9554], ["H", "2i", 0.1975, 0.3465, 0.1833], ["H", "2i", 0.1866, 0.7439, 0.1599], ["H", "2i", 0.145, 0.1924, 0.3815], ["H", "2i", 0.2997, 0.6763, 0.8825], ["H", "2i", 0.3868, 0.4725, 0.8403], ["H", "2i", 0.4047, 0.7485, 0.0501], ["H", "2i", 0.3915, 0.0689, 0.0469], ["H", "2i", 0.406, 0.0301, 0.1311], ["H", "2i", 0.4328, 0.0789, 0.417], ["O", "2i", 0.1887, 0.7998, 0.4961], ["S", "2i", 0.3233, 0.5947, 0.6851], ["Br", "2i", 0.4318, 0.1611, 0.7055]], "relaxed_in": "r²SCAN+rVV10", "starting_structure": "a measured one from the Crystallography Open Database"}, "values": {"filled_shells": {"C 2p": {"electrons_per_atom": 2.9, "centre_eV": -5.42, "lower_mark_eV": -9.1, "upper_mark_eV": -2.2}, "H 1s": {"electrons_per_atom": 0.7, "centre_eV": -5.61, "lower_mark_eV": -9.9, "upper_mark_eV": -3.3}, "O 2p": {"electrons_per_atom": 4.2, "centre_eV": -4.91, "lower_mark_eV": -8.4, "upper_mark_eV": -1.4}, "S 3p": {"electrons_per_atom": 3.8, "centre_eV": -4.05, "lower_mark_eV": -8.4, "upper_mark_eV": -1.5}, "Br 4p": {"electrons_per_atom": 5.0, "centre_eV": -3.39, "lower_mark_eV": -6.5, "upper_mark_eV": -1.8}}, "shares_within_0.3_eV_of_the_valence_band_top_percent": {"C 2p": 61, "O 2p": 32, "H 1s": 4, "the rest": 2}, "shares_within_0.3_eV_of_the_conduction_band_bottom_percent": {"C 2p": 58, "S 3p": 14, "Br 4p": 8, "H 1s": 5, "the rest": 15}, "shares_of_the_highest_filled_state_percent": {"C 2p": 64, "O 2p": 31, "H 1s": 3, "the rest": 1}, "shares_of_the_lowest_empty_state_percent": {"C 2p": 48, "Br 4p": 14, "S 3p": 12, "H 1s": 4, "the rest": 21}}, "ground_state": {"method": "r²SCAN+rVV10", "program": "our DFT code", "energy_above_hull_meV_per_atom": 132, "magnetic_order": "none"}, "run_times": {"this_property": ["Our DFT code, r²SCAN+rVV10 single point with density of states (76 atoms, 72 k-points, 312-point k-mesh for the density of states): 4.5 min on 16 vCPUs (Intel Xeon)."]}}